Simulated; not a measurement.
{"formula": "Mg5Pd6P", "space_group": "Cmmm", "property": "electric field gradients and quadrupole couplings", "method": {"name": "r²SCAN", "program": "dft", "known_error": "In our tests on 74 crystals, 83 quadrupole couplings of various elements lay typically 10% from the measured ones, and within 25% four times in five, though small ones can be far off."}, "notes": ["The gradients are for atoms at rest. Vzz is the tensor's principal value of largest size. A coupling is the size of eQVzz/h, for the isotope's tabulated quadrupole moment Q (Stone, IAEA, INDC(NDS)-0833, 2021). A site's number counts its element's sites in the structure's order."], "caution": "Some of these results are doubtful; see the notes after them.", "structure": {"cell": {"a": 4.461, "b": 13.338, "c": 6.191}, "sites": [["Mg", "2a", 0, 0, 0], ["Mg", "4i", 0, 0.3293, 0], ["Mg", "4j", 0, 0.3285, 0.5], ["Pd", "4l", 0, 0.5, 0.2633], ["Pd", "8n", 0, 0.1566, 0.2612], ["P", "2d", 0, 0, 0.5]], "relaxed_in": "r²SCAN", "starting_structure": "a calculated one from the Alexandria database"}, "values": {"sites": {"Mg1": {"Vzz_1e21_V_per_m2": 1.08, "asymmetry": 0.33, "Vzz_axis": "along c", "isotope": "25Mg", "quadrupole_coupling_size_MHz": 5.19, "highest_NQR_line_MHz": 1.53}, "Mg2": {"Vzz_1e21_V_per_m2": 0.09, "asymmetry": 0.7, "Vzz_axis": "along c", "isotope": "25Mg", "quadrupole_coupling_size_MHz": 0.453, "highest_NQR_line_MHz": 0.126}, "Mg3": {"Vzz_1e21_V_per_m2": 0.37, "asymmetry": 0.67, "Vzz_axis": "along b", "isotope": "25Mg", "quadrupole_coupling_size_MHz": 1.79, "highest_NQR_line_MHz": 0.501}, "Pd1": {"Vzz_1e21_V_per_m2": null}, "Pd2": {"Vzz_1e21_V_per_m2": null}, "P": {"Vzz_1e21_V_per_m2": -0.97, "asymmetry": 0.37}}}, "ground_state": {"method": "r²SCAN", "program": "dft", "energy_above_hull_meV_per_atom": 64, "magnetic_order": "none"}, "notes_on_the_results": {"notes": ["In 10²¹ V/m², Vzz comes out as +2.66 (asymmetry 0.97) at Pd1 and −2.08 (asymmetry 0.44) at Pd2. That isn't given as a value, since it's what is left of large parts that cancel, on which our codes have disagreed.", "At Mg2, a coarser mesh of k-points changes the gradient by 13%.", "At P, a coarser mesh of k-points may change the gradient by up to a quarter, or by 0.04 × 10²¹ V/m² where it is small.", "Where the asymmetry is near 1, Vzz's sign and axis say little."]}, "run_times": {"this_property": ["r²SCAN single point with electric field gradients (12 atoms, 1,050 k-points): 16 s on 16 vCPUs (AMD EPYC).", "r²SCAN single point with electric field gradients (12 atoms, 480 k-points): 36 s on 4 vCPUs (Intel Xeon).", "Together these used 6.7 vCPU-minutes."]}}